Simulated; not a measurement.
{"reaction": "AlH2Br → AlH + HBr", "what": "Reductive elimination of H–Br from bromodihydridoaluminium, in the gas", "about": "Each species is calculated as one uncharged molecule in vacuum, in its lowest form found, whatever its form in a real solid, liquid or vapour. Molecules are chosen to fill series, and some have never been made.", "series": ["Reductive elimination of H–Br from MH2Br, in the gas", "Reductive elimination of H–X from AlH2X, in the gas"], "method": {"program": "The DFT code, in Gaussian basis sets, with all electrons and scalar relativity (X2C).", "structures": "Shapes, conformers and spins were searched with the learned potential OrbMol-v2. The lowest few of each spin were then relaxed in PBE0-D3(BJ), which also gave the harmonic vibrations. That used x2c-TZVPPall on C and H, and the energies' basis on other atoms.", "energies": "Single points on those structures, each with a search for lower electronic states, in x2c-TZVPPall (quadruple zeta from K on) with added diffuse functions, and with no counterpoise correction. Open shells are unrestricted, and so is a singlet where that lowers it. Each species has the spin that is lowest in ωB97M-V, which is the main method. ωB97M(2) is a double hybrid.", "CCSD(T)": "On restricted Hartree–Fock orbitals, in x2c-TZVPPall, plus MP2's change on going to x2c-QZVPPall with added diffuse functions. Hf to Hg instead have cc-pwCVTZ-PP and cc-pwCVQZ-PP, with core potentials. The valence is correlated, with any shells just under it, and the rest is frozen. It isn't extrapolated to a complete basis.", "thermal_terms": "An ideal gas at 1 bar, of rigid rotors with PBE0-D3(BJ)'s unscaled harmonic vibrations. The entropy of modes under about 100 cm⁻¹ is damped by Grimme's formula. Only one conformer counts, so entropies and free energies of floppy molecules are rough. All the methods share these terms, and the spin–orbit shift.", "charges_and_bond_orders": "Intrinsic charges and spin populations come from the DFT code's own form of intrinsic atomic orbitals, and bond orders are Wiberg–Mayer indices in similar orbitals.", "spin_orbit_coupling": "Only degenerate radicals' first-order lowering is counted, from their PBE0 orbitals, or for a free atom from the DFT code's built-in PBE atom."}, "check_against_measurements": "This reaction counts as unchecked, as the check had too few cases like it. On 16 measured enthalpies of reductive elimination (of H2, CH4, SiH4 or a halogen, mostly from groups 13 and 14), ωB97M-V is off by a mean of 11 kJ/mol (3.7%), and passes the marks that were set beforehand.", "check_of_the_search": "Of 139 random reactions that were searched again, with 2.5 times the effort and other random starts, 0 of 263 species and 2 of 32 saddles came out over 4 kJ/mol lower. The largest fall in a barrier was 41 kJ/mol (13%). The reaction enthalpies moved by a mean of 0.1 kJ/mol (0.04%). That leaves out 1 whose repeat hadn't ended.", "products_less_reactants": {"enthalpy_at_298_K_kJ_per_mol": {"ωB97M-V": 269.1, "PBE0-D3(BJ)": 278.0, "r²SCAN-D4": 296.1, "ωB97M(2)": 272.8, "CCSD(T)": 270.7}, "agreement": "The 5 values agree on its sign. They span 27 kJ/mol, or 10% of ωB97M-V's.", "its_parts_kJ_per_mol": {"ωB97M-V electronic energy": 275.0, "spin–orbit shift": 0.0, "PBE0-D3(BJ) zero-point energy": -11.3, "heating to 298 K": 5.4}, "PBE0-D3(BJ)_entropy_at_298_K_J_per_mol_K": 121, "ωB97M-V_Gibbs_energy_at_1_bar_kJ_per_mol": {"298 K": 233, "500 K": 208, "700 K": 184}, "D3(BJ)_dispersion's_part_of_PBE0's_value_kJ_per_mol": 3.3}, "barrier": {"path": "One step, in the reactant's spin, in which a hydrogen moves from the centre to the ligand, which leaves. No other mechanism was searched, and one may be faster.", "search": "It's the lowest found in 16 tries with the learned potential OrbMol-v2, refined in PBE0-D3(BJ). It was followed downhill to both sides in PBE0-D3(BJ) too.", "check_against_measurements": "This reaction counts as unchecked, as the check had too few cases like it. A check on 9 measured activation energies (of β-hydride elimination from alkyls of B, Al and Ga, and of the decay of SiH4, Si2H6 and GeH4) missed its marks, as only 5 gave a saddle in PBE0. With ωB97M-V added for such saddles, 9 of the same cases give one, and ωB97M-V is off by a mean of 10 kJ/mol (6.3%), and most on Si2H6, whose saddle lies under its products. Its changes between like molecules are 83% off, and too few are clear for a verdict.", "from_the_separate_reactants_to_the_saddle_without_tunnelling": {"enthalpy_at_298_K_kJ_per_mol": {"ωB97M-V": 282.7, "PBE0-D3(BJ)": 261.9, "r²SCAN-D4": 263.6, "ωB97M(2)": 289.1, "CCSD(T)": 281.7}, "agreement": "The 5 values agree on its sign. They span 27 kJ/mol, or 10% of ωB97M-V's.", "its_parts_kJ_per_mol": {"ωB97M-V electronic energy": 293.0, "spin–orbit shift": 0.0, "PBE0-D3(BJ) zero-point energy": -10.7, "heating to 298 K": 0.3}, "PBE0-D3(BJ)_entropy_at_298_K_J_per_mol_K": 11, "ωB97M-V_Gibbs_energy_at_1_bar_kJ_per_mol": {"298 K": 279, "500 K": 277, "700 K": 275}, "D3(BJ)_dispersion's_part_of_PBE0's_value_kJ_per_mol": -0.3}, "saddle_in_PBE0-D3(BJ)": {"imaginary_wavenumber_cm⁻¹": 467, "breaking": [{"bond": "Al–H", "length_Å": 1.764, "order": 0.55}, {"bond": "Al–Br", "length_Å": 2.817, "order": 0.67}], "forming": [{"bond": "Br–H", "length_Å": 1.682, "order": 0.43}], "moving_hydrogen's_intrinsic_charge_e": 0.05, "centre's_intrinsic_charge_e": 0.4, "atoms_Å": "Al 0.000 0.000 0.000; H -1.281 -1.204 -0.148; H 0.737 0.613 1.293; Br -1.724 -1.750 1.379"}}, "rates": {"method": "Transition-state theory for this one path, with no tunnelling or recrossing. It's capped where the step or its reverse would outrun the collisions of hard spheres 5 Å across. It's the forward rate alone, in the high-pressure limit, so a small molecule at a reactor's pressure can be far slower, and a surface far faster. The rates aren't checked against measurements, and an error of 10 kJ/mol changes one 8-fold at 300 °C. The methods share their entropies, whose error can be tenfold too, and isn't in the spread.", "200 °C": {"log10_of_the_rate_per_s": {"ωB97M-V": -17.6, "PBE0-D3(BJ)": -15.3, "r²SCAN-D4": -16.4, "ωB97M(2)": -18.4, "CCSD(T)": -17.5}, "spread_across_methods_in_powers_of_ten": 3.0, "in_ωB97M-V": {"set_by": "the saddle", "ΔH_kJ_per_mol": 282, "log10_of_the_prefactor_of_exp(−ΔH/RT)_per_s": 13.5}}, "300 °C": {"log10_of_the_rate_per_s": {"ωB97M-V": -12.1, "PBE0-D3(BJ)": -10.2, "r²SCAN-D4": -10.7, "ωB97M(2)": -12.7, "CCSD(T)": -12.0}, "spread_across_methods_in_powers_of_ten": 2.5, "in_ωB97M-V": {"set_by": "the saddle", "ΔH_kJ_per_mol": 282, "log10_of_the_prefactor_of_exp(−ΔH/RT)_per_s": 13.6}}, "400 °C": {"log10_of_the_rate_per_s": {"ωB97M-V": -8.2, "PBE0-D3(BJ)": -6.6, "r²SCAN-D4": -6.8, "ωB97M(2)": -8.7, "CCSD(T)": -8.2}, "spread_across_methods_in_powers_of_ten": 2.1, "in_ωB97M-V": {"set_by": "the saddle", "ΔH_kJ_per_mol": 282, "log10_of_the_prefactor_of_exp(−ΔH/RT)_per_s": 13.6}}}, "species": [{"species": "AlH2Br", "name": "bromodihydridoaluminium", "formula": "H2AlBr", "spin": "singlet", "starts_relaxed": {"by the learned potential": 16, "by DFT, until clearly higher": 3}, "in_PBE0-D3(BJ)": {"bonds_to_the_centre": [{"ligand": "H", "count": 2, "distances_Å": {"Al–H": 1.574}, "bond_order": 0.9, "relaxed_force_constant_N_per_m": 220, "ligand's_intrinsic_charge_e": -0.23}, {"ligand": "Br", "count": 1, "distances_Å": {"Al–Br": 2.252}, "bond_order": 1.05, "relaxed_force_constant_N_per_m": 211, "ligand's_intrinsic_charge_e": -0.31}], "angles_degrees": {"Br–Al–H": [118], "H–Al–H": [125]}, "centre's_charge_e": {"intrinsic": 0.77, "Bader": 2.24}, "dipole_moment_D": 1.18, "highest_filled_level_eV": -8.26, "orbital_gap_eV": 6.51, "zero_point_energy_kJ_per_mol": 36.9, "entropy_at_298_K_J_per_mol_K": 265, "strongest_harmonic_infrared_bands_[cm⁻¹,km/mol]": [[484, 45], [588, 175], [767, 300], [1951, 96], [1969, 196]], "atoms_Å": "Al 0.000 0.000 0.000; H -0.291 -0.179 -1.537; H 1.069 0.984 0.606; Br -1.204 -1.245 1.440"}}, {"species": "AlH", "name": "aluminium monohydride", "formula": "HAl", "spin": "singlet", "spins_tried": ["singlet", "triplet"], "starts_relaxed": {"by the learned potential": 14, "by DFT, until clearly higher": 2}, "in_PBE0-D3(BJ)": {"bonds_to_the_centre": [{"ligand": "H", "count": 1, "distances_Å": {"Al–H": 1.665}, "bond_order": 0.94, "relaxed_force_constant_N_per_m": 153, "ligand's_intrinsic_charge_e": -0.26}], "centre's_charge_e": {"intrinsic": 0.26, "Bader": 0.78}, "dipole_moment_D": 0.12, "highest_filled_level_eV": -5.83, "orbital_gap_eV": 4.01, "zero_point_energy_kJ_per_mol": 9.8, "entropy_at_298_K_J_per_mol_K": 188, "strongest_harmonic_infrared_bands_[cm⁻¹,km/mol]": [[1635, 704]], "atoms_Å": "Al 0.000 0.000 0.000; H -1.273 0.524 0.938"}}, {"species": "HBr", "name": "hydrogen bromide", "formula": "HBr", "smiles": "Br", "spin": "singlet"}], "run_times": ["search over shapes, conformers and spins, with the learned potential OrbMol-v2, 3 runs (2 to 4 atoms): 10 to 13 s each on 4 vCPUs (AMD EPYC, Intel Xeon).", "PBE0-D3(BJ) relaxations and vibrations, in the DFT code, 3 runs (2 to 4 atoms): 6 to 51 s each on 4 vCPUs (AMD EPYC).", "single points in four functionals, with PBE0's charges and bond orders, in the DFT code, 4 runs (2 to 4 atoms): 10 to 39 s each on 4 vCPUs (AMD EPYC).", "CCSD(T) in a triple-zeta basis, and MP2 in a quadruple-zeta one, in the DFT code, 4 runs (2 to 4 atoms): 3 to 13 s each on 4 vCPUs (AMD EPYC).", "search for the saddle point, with the learned potential OrbMol-v2 (4 atoms): 49 s on 4 vCPUs (AMD EPYC).", "PBE0-D3(BJ) saddle search and vibrations, in the DFT code (4 atoms): 66 s on 4 vCPUs (AMD EPYC)."]}